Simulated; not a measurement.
{"formula": "Hf2Ni3Ag", "space_group": "P4mm", "property": "plasma frequency and Fermi velocity", "method": {"name": "r²SCAN", "program": "The DFT code and BoltzTraP2 26.3.1", "known_error": "In our tests on 28 metals, its plasma frequencies missed the measured ones by 13% in the median and were mostly too high, most of all in the magnets Fe and FeSn, at 1.7 and 2.6 times the measured."}, "notes": ["BoltzTraP2 interpolated the bands from 216 irreducible k-points. The sums over the Fermi surface are at 300 K, without spin–orbit coupling. The plasma frequency is Drude's, unscreened. All electrons are taken to have one mean free path λ, which isn't calculated. Correlations that make electrons heavier are left out."], "values": {"plasma_frequency_eV": 4.05, "rms_fermi_velocity_1e5_m_per_s": 4.94, "resistivity_times_mean_free_path_1e-16_ohm_m2": 15.4, "lowest_plasma_frequency_eV": 3.17, "highest_plasma_frequency_eV": 4.42, "resistivity_times_mean_free_path_along_best_axis_1e-16_ohm_m2": 13.0, "resistivity_times_mean_free_path_along_worst_axis_1e-16_ohm_m2": 24.8}, "structure": {"cell": {"a": 3.273, "c": 8.417}, "sites": [["Hf", "1a", 0, 0, 0], ["Hf", "1b", 0.5, 0.5, 0.4606], ["Ni", "1a", 0, 0, 0.3052], ["Ni", "1a", 0, 0, 0.6213], ["Ni", "1b", 0.5, 0.5, 0.1424], ["Ag", "1b", 0.5, 0.5, 0.7968]], "relaxed_in": "r²SCAN", "starting_structure": "a calculated one from the Open Quantum Materials Database"}, "ground_state": {"method": "r²SCAN", "program": "dft", "energy_above_hull_meV_per_atom": 105, "magnetic_order": "none"}, "notes_on_the_results": {"notes": ["The plasma frequency is 4.42 eV in the ab plane and 3.17 along c, with a root mean square of 4.05. On their own k-mesh, these sums have 0.39 states per eV and atom at the Fermi level.", "The resistivity times λ is 13.0 × 10⁻¹⁶ Ω m² in the ab plane and 24.8 along c, with a harmonic mean of 15.4."]}, "run_times": {"this_property": ["r²SCAN single point with band energies, 3 runs (6 atoms, 486 k-points): from 22 s (bands at 92 k-points) to 48 s (bands at 320 k-points) on 4 vCPUs (Intel Xeon), summing to 1.7 min.", "BoltzTraP2, band interpolation and Boltzmann transport, 2 runs (6 atoms, 4 bands): 5 s (92 irreducible k-points) and 5 s (216 irreducible k-points) on 4 vCPUs (AMD EPYC).", "Together these used 7.5 vCPU-minutes."]}}